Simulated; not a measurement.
{"formula": "Cs2AgCrI6", "space_group": "Fm-3m", "property": "refractive index and optical absorption", "method": {"name": "r²SCAN+U+rVV10 by independent particles, moved to HSE06's gap, without excitons, local fields, phonons or spin–orbit coupling", "program": "dft", "known_error": "We have no test on magnets, and in our tests on 54 other crystals with direct gaps over 1.2 eV, it missed the refractive index measured below the gap by 3% on average."}, "notes": ["In a magnet one shift for all transitions is crude, and those within an ion's own shell, which colour many such crystals, are missing. Its magnetic order, with its orbitals, has less symmetry than the given structure, and so adds to any difference between polarisations. Domains, or warmth, would average that part out. If p, d or f levels of I form a band edge, spin–orbit coupling mixes them, which can brighten a weak or forbidden transition, though not one that parity forbids.", "Spin–orbit coupling, which is left out, narrows the band gap by an estimated 0.17 eV, and may move the onsets by as much.", "The onsets share the error of HSE06's gap. In our tests on 44 magnetic insulators of 3d metals, HSE06 missed the measured gap, mostly an edge of absorption, by 0.7 eV on average, and was usually too wide.", "The remaining notes are on the crystal's structure and ground state.", "In our tests on five chlorides and bromides, the gap in r²SCAN with a U was up to 1.5 eV too narrow.", "With spin–orbit coupling a gap in r²SCAN+U+rVV10 is usually too narrow, so it needn't be nearer the real one than the gap without.", "r²SCAN+U+rVV10 can choose the wrong magnetic order, or give one to a crystal that really has none."], "caution": "Some of these results are doubtful; see the notes after them.", "values": {"refractive_index_at_long_wavelengths": 2.5, "electronic_permittivity": 6.23, "refractive_index_at_589_nm": 1.89, "abbe_number": null, "onset_of_direct_absorption_at_1_per_μm_eV": 1.62, "onset_above_band_gap_eV": 0.46, "onset_of_direct_absorption_at_10_per_μm_eV": 1.69, "direct_absorption_at_589_nm_per_μm": 30, "efficiency_of_an_ideal_solar_cell_0.5_μm_thick_by_direct_absorption_percent": 21.3}, "structure": {"cell": {"a": 11.494}, "sites": [["Cs", "8c", 0.25, 0.25, 0.25], ["Ag", "4a", 0, 0, 0], ["Cr", "4b", 0.5, 0.5, 0.5], ["I", "24e", 0.2585, 0, 0]], "relaxed_in": "r²SCAN+U+rVV10 (U = 1 eV on Cr)", "starting_structure": "a calculated one from the Alexandria database"}, "ground_state": {"method": "r²SCAN+U+rVV10", "program": "dft", "energy_above_hull_meV_per_atom": 25, "magnetic_order": "antiferromagnetic"}, "notes_on_the_results": {"notes": ["Every transition is moved up by 0.51 eV, which makes the least direct gap 1.19 eV, as in HSE06. The band gap in HSE06 is 1.16 eV, and without phonons nothing is absorbed between the two.", "The transition across r²SCAN+U+rVV10's least direct gap is forbidden or nearly so: its Kane energy 2|p|²/m is under 0.01 eV. The first transition at that point whose mean Kane energy is 1 eV or more lies 2.44 eV higher.", "Direct absorption that is under 1 per μm, but can still matter in a thick piece, begins at the least direct gap of 1.19 eV.", "The polarisations' onsets lie close together: their spread, from where one reaches 1 per μm to where all do, is 0.02 eV.", "Up to 8 eV, the mean ε₂, smoothed by 0.1 eV, has peaks of 10 at 1.8 eV, 3.1 at 3.3 eV, 3.5 at 4.1 eV and 7.0 at 7.5 eV.", "Light of 589 nm lies above the direct gap, so the index there is the real part of a complex one, which we haven't tested and which can change fast with the wavelength. The mean index doesn't rise from 656 nm to 486, where it is 2.56 and 1.62, so it has no Abbe number.", "Sunlight (AM1.5G) offers 42.0 mA/cm² above the band gap of 1.16 eV, of which a film 500 nm thick on a mirror, with no reflection at its front, absorbs 27.1. With only the radiative loss of a perfect absorber with that gap, a film's efficiency would be 21.3%.", "The order of its spins splits polarisations that the given structure makes alike, so the spread of the onsets is unsure, and the birefringence may owe something to that order.", "The remaining notes are on the crystal's structure and ground state.", "In its magnetic order, a distortion strains the crystal by up to 0.4% and shifts atoms by up to 0.02 Å, which is averaged out in the structure that is given.", "The ground state's band edges weren't searched for again with spin–orbit coupling, so its gap with that may be too wide."]}, "run_times": {"this_property": ["HSE06 single point with band energies (20 atoms, 18 k-points, bands at 7 k-points, spin-polarised): 88 s on 32 vCPUs (Intel Xeon).", "r²SCAN+U+rVV10 single point with independent-particle optics (20 atoms, 64 k-points, 291 bands, k·p interpolation between the k-points, spin-polarised): 4.2 min on 16 vCPUs (Intel Xeon).", "r²SCAN+U+rVV10 single point with independent-particle optics (20 atoms, 64 k-points, 1 k-point for the optics, 45 empty bands, spin-polarised): 2.4 min on 16 vCPUs (Intel Xeon).", "Together these used 2.5 vCPU-hours."]}}